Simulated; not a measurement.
{"material": "amorphous B₅₂Si₄₈ oxide", "family": "silicate glasses and oxynitrides", "design": {"base": "B", "second": "Si", "second_percent": 48, "third": null, "third_percent": 0, "fourth": null, "fourth_percent": 0, "nitrogen": 0}, "nominal_atomic_percent": {"B": 18.98, "O": 63.5, "Si": 17.52}, "method": "One cell of this glass, which learned potentials quenched from the melt and DFT then relaxed. One cell's values scatter about the glass's. Springs kept the hot anions from pairing. So fast a quench leaves more disorder than a real glass has, and the composition may really crystallise or unmix. VASP then calculated the cells in r²SCAN+rVV10 at one k-point, without spin. A cell counts as relaxed if no force is over 0.15 eV/Å. A learned potential proposes how the ions follow a strain or a field, and directions in which it slides are pinned. That can leave one cell's modulus a fifth too high. The moduli are Voigt's averages, an upper bound. Neighbours are counted within 1.32 times the cation's usual distance to its three nearest anions, and their means are over the cations. The mean bond length averages each kind of bond's median. The formation energy is from the elements' crystals and molecules, whose runs had their own cutoff and k-meshes, with no correction. The electrons' responses are plain r²SCAN's. The spectrum is of independent electrons on a finer mesh, with the empty bands raised by HSE06's shift. Tauc's line is fitted where α is 30,000 to 200,000 per cm, and no gap is given where it ends well below the cells' lowest transitions. The index is at 633 nm, from ε∞ in a finite field, with that spectrum's dispersion.", "check_against_measurements": {"summary": "Against measurements on dense films and bulk glasses of oxides and oxynitrides, this method's mean error, and its root-mean-square error in a change, were: density 1% low and 5% (45 cases); Young's modulus 18% low and 21% (29 cases); index 1% high and 3% (34 cases); dielectric constant κ 3% low and 37% (76 cases); Tauc gap 13% low and 23% (31 cases, and 1 with no value). Over amorphous materials of all sorts, they were 1% high and 2% for 50 bond lengths, and 1% high and 13% for 53 coordination numbers. No formation energy or thermal conductivity was compared.", "properties": {"density": {"bar": "met", "least_change_taken_as_resolved": "12%"}, "Young's modulus": {"bar": "missed, with an error in a change of 21% (23% among films), against a bar of 11% and 64% for predicting no change", "least_change_taken_as_resolved": "26%"}, "refractive index": {"bar": "missed, with an error in a change of 4.1% among films, against a bar of 3.5% and 19% for predicting no change", "least_change_taken_as_resolved": "7%"}, "dielectric constant κ": {"bar": "missed, with an error in a change of 37% (45% among films), against a bar of 15% and 90% for predicting no change", "least_change_taken_as_resolved": "57%"}, "Tauc gap": {"bar": "missed, with an error in a change of 23%, against a bar of 9% and 39% for predicting no change", "least_change_taken_as_resolved": "26%"}, "mean bond length": {"bar": "missed, with an error in a change of 2.7% among films, against a bar of 2% and 22% for predicting no change", "least_change_taken_as_resolved": "4%"}, "mean coordination number": {"bar": "missed, with an error in a change of 13% (15% among films), against a bar of 10% and 69% for predicting no change", "least_change_taken_as_resolved": "17%"}}}, "atoms_in_the_cell": {"B": 18, "O": 61, "Si": 17}, "density_g_per_cm3": 2.177, "youngs_modulus_gpa": 45.789, "mean_coordination": 3.486, "mean_bond_length_angstrom": 1.509, "formation_energy_ev_per_atom": -2.744, "bulk_modulus_gpa": 36.125, "shear_modulus_gpa": 17.765, "failures": [], "structure_from_the_learned_potential": {"cubic_cell_side_angstrom": 10.787, "positions_angstrom": {"B": [[5.21, 3.191, 1.789], [2.758, 6.046, 1.185], [1.429, 1.883, 0.7], [8.694, 7.401, 0.298], [6.47, 3.477, 5.35], [9.186, 6.466, 6.855], [5.889, 10.209, 4.263], [8.145, 9.351, 3.64], [0.831, 8.971, 4.343], [6.425, 4.853, 8.894], [2.997, 5.079, 4.997], [10.764, 8.963, 9.047], [5.251, 8.134, 5.192], [9.757, 4.983, 2.676], [0.406, 5.144, 0.665], [2.164, 2.955, 5.693], [4.936, 0.89, 2.582], [6.774, 8.531, 0.951]], "O": [[9.024, 10.043, 6.03], [1.49, 5.57, 1.365], [7.376, 2.776, 4.602], [2.032, 8.686, 3.764], [9.601, 8.424, 0.533], [0.374, 5.218, 10.077], [4.49, 7.792, 4.104], [5.449, 4.547, 2.049], [9.625, 9.537, 8.562], [9.493, 2.707, 7.837], [3.266, 9.405, 10.741], [5.108, 0.708, 7.45], [9.591, 6.3, 2.982], [5.432, 8.536, 0.891], [5.691, 9.406, 5.337], [7.404, 3.954, 8.628], [6.457, 4.845, 5.362], [3.903, 2.888, 8.423], [3.621, 5.501, 0.269], [3.018, 1.991, 6.196], [4.956, 3.076, 0.433], [9.801, 5.675, 7.787], [7.345, 1.353, 8.75], [10.084, 4.74, 1.364], [0.552, 10.264, 4.661], [5.639, 7.246, 6.13], [9.229, 9.681, 2.84], [5.554, 2.85, 6.163], [7.1, 9.724, 7.834], [7.48, 7.365, 0.941], [0.899, 9.781, 9.579], [5.543, 10.428, 9.79], [8.917, 6.493, 10.122], [4.892, 0.165, 3.746], [9.625, 0.322, 0.6], [0.263, 7.629, 8.964], [8.103, 8.113, 4.21], [1.648, 0.534, 0.768], [2.319, 2.705, 0.037], [6.127, 5.235, 10.175], [7.133, 10.261, 3.679], [5.718, 5.427, 7.894], [8.583, 2.072, 2.26], [0.879, 3.138, 6.133], [9.221, 6.08, 5.559], [0.277, 2.385, 1.225], [2.461, 6.113, 4.304], [9.541, 4.009, 3.606], [3.187, 7.055, 1.987], [0.148, 0.791, 6.864], [9.625, 1.487, 4.64], [8.555, 7.637, 7.188], [7.423, 9.743, 0.944], [2.852, 0.682, 9.236], [8.898, 2.643, 10.44], [3.894, 5.274, 6.016], [4.717, 0.322, 1.376], [5.151, 2.231, 2.731], [2.584, 3.814, 4.714], [10.745, 7.969, 4.655], [1.195, 2.581, 8.611]], "Si": [[8.777, 2.589, 3.801], [8.559, 9.24, 7.378], [9.022, 9.786, 1.234], [10.211, 0.256, 5.523], [0.208, 2.322, 7.38], [5.429, 5.666, 6.335], [2.641, 2.287, 9.271], [9.406, 7.127, 4.348], [2.147, 10.451, 10.274], [8.295, 2.646, 8.935], [3.023, 7.426, 3.546], [5.035, 4.748, 0.437], [4.765, 9.901, 0.306], [9.529, 1.91, 0.946], [4.416, 2.11, 7.033], [6.266, 0.177, 8.458], [10.253, 6.248, 9.23]]}}, "structure_relaxed_by_dft": {"cubic_cell_side_angstrom": 10.792, "positions_angstrom": {"B": [[5.177, 3.24, 1.788], [2.743, 6.064, 1.136], [1.427, 1.885, 0.725], [8.701, 7.385, 0.303], [6.475, 3.435, 5.356], [9.164, 6.472, 6.85], [5.949, 10.249, 4.281], [8.193, 9.391, 3.634], [0.839, 8.961, 4.337], [6.426, 4.881, 8.885], [2.993, 5.069, 4.971], [10.772, 8.947, 9.08], [5.27, 8.142, 5.14], [9.764, 4.97, 2.676], [0.39, 5.136, 0.644], [2.148, 2.963, 5.696], [4.951, 0.938, 2.613], [6.791, 8.522, 0.981]], "O": [[9.043, 10.044, 6.04], [1.469, 5.607, 1.324], [7.386, 2.74, 4.606], [2.022, 8.674, 3.721], [9.614, 8.409, 0.535], [0.348, 5.178, 10.055], [4.507, 7.861, 4.035], [5.372, 4.613, 2.034], [9.649, 9.544, 8.572], [9.48, 2.682, 7.854], [3.282, 9.421, 0.016], [5.076, 0.677, 7.479], [9.607, 6.291, 2.98], [5.448, 8.556, 0.948], [5.749, 9.4, 5.322], [7.41, 3.982, 8.637], [6.433, 4.806, 5.348], [3.893, 2.867, 8.435], [3.589, 5.502, 0.21], [3.022, 2.008, 6.187], [4.982, 3.103, 0.414], [9.774, 5.665, 7.776], [7.3, 1.383, 8.76], [10.089, 4.728, 1.363], [0.569, 10.252, 4.681], [5.616, 7.215, 6.059], [9.283, 9.714, 2.832], [5.578, 2.8, 6.188], [7.117, 9.752, 7.855], [7.486, 7.349, 0.947], [0.894, 9.736, 9.672], [5.559, 10.426, 9.831], [8.92, 6.486, 10.12], [4.958, 0.225, 3.785], [9.63, 0.322, 0.561], [0.253, 7.609, 8.958], [8.132, 8.138, 4.17], [1.653, 0.537, 0.815], [2.328, 2.706, 0.062], [6.117, 5.277, 10.163], [7.197, 10.318, 3.7], [5.714, 5.429, 7.871], [8.583, 2.051, 2.26], [0.875, 3.149, 6.175], [9.187, 6.095, 5.55], [0.258, 2.384, 1.216], [2.523, 6.123, 4.263], [9.543, 3.992, 3.604], [3.196, 7.068, 1.934], [0.164, 0.789, 6.875], [9.653, 1.481, 4.644], [8.549, 7.649, 7.198], [7.454, 9.729, 0.967], [2.826, 0.664, 9.272], [8.871, 2.651, 10.451], [3.877, 5.217, 6.014], [4.749, 0.348, 1.413], [5.111, 2.295, 2.745], [2.524, 3.82, 4.691], [10.756, 7.959, 4.666], [1.179, 2.559, 8.65]], "Si": [[8.786, 2.568, 3.802], [8.57, 9.251, 7.395], [9.061, 9.789, 1.225], [10.234, 0.251, 5.533], [0.2, 2.316, 7.41], [5.408, 5.645, 6.312], [2.634, 2.275, 9.299], [9.416, 7.13, 4.336], [2.141, 10.44, 10.331], [8.274, 2.657, 8.944], [3.048, 7.443, 3.493], [5.016, 4.781, 0.406], [4.782, 9.919, 0.354], [9.518, 1.906, 0.936], [4.411, 2.091, 7.044], [6.251, 0.175, 8.484], [10.246, 6.228, 9.216]]}}, "run_times": ["melt and quench on the learned potential PET-MAD-S 1.6, 6 runs (96 to 104 atoms): 3,014 to 6,203 s each on 4 vCPUs (AMD EPYC, Intel Xeon).", "r²SCAN+rVV10 relaxation in VASP, 6 runs (96 to 104 atoms): 310 to 1,153 s each on 16 vCPUs (AMD EPYC, Intel Xeon).", "r²SCAN response to a field in VASP, 4 runs (96 to 104 atoms): 764 to 1,649 s each on 16 vCPUs (AMD EPYC, Intel Xeon).", "r²SCAN+rVV10 force constants in VASP, 4 runs (96 to 104 atoms): 373 to 848 s each on 16 vCPUs (AMD EPYC, Intel Xeon).", "r²SCAN+rVV10 elastic constants in VASP, 6 runs (96 to 104 atoms): 636 to 1,137 s each on 16 vCPUs (AMD EPYC, Intel Xeon).", "HSE06 levels in VASP, 4 runs (96 to 104 atoms): 110 to 167 s each on 16 vCPUs (AMD EPYC, Intel Xeon).", "r²SCAN optical spectrum in VASP, 4 runs (96 to 104 atoms): 297 to 465 s each on 16 vCPUs (AMD EPYC, Intel Xeon).", "r²SCAN response to a field in VASP (again, by damped steps, as the Born charges had missed their sum rule), 3 runs (96 to 104 atoms): 1,152 to 2,399 s each on 16 vCPUs (Intel Xeon)."]}